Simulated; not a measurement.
{"formula": "CoTiO3", "space_group": "R-3", "property": "relaxed structure and ground state", "method": {"name": "r²SCAN0", "program": "dft", "in_general": "The crystal is relaxed with density functional theory in a plane-wave PAW code, using r²SCAN0, a hybrid of r²SCAN with a quarter of exact exchange, with spin. DFT starts from a learned potential's guess (PET-MAD or PET-OMat) where that lies near the starting structure, and from the starting structure too where the guess goes far. A few collinear magnetic orders are tried wherever a moment survives, and the relaxation keeps the starting symmetry unless such an order lowers it. All this is at 0 K, for perfectly ordered crystals, without zero-point energy, spin–orbit coupling, a Hubbard U or long-range dispersion forces. Here r²SCAN relaxes each crystal first and searches its magnetic orders. r²SCAN0 then relaxes it again on a coarser k-mesh, and its energy is corrected to the usual mesh by the change that r²SCAN shows between the two. In HSE06, where we tested it, that leaves an error of about 2 meV per atom in an insulator, and up to 20 in a metal. Where both functionals give a crystal no moments and a gap of over 0.15 eV, and r²SCAN shows that the coarser mesh displaces its structure, that is corrected in the same way.", "caveats": ["The hcp Co that was compared keeps the crystal's symmetry. In our tests in HSE06, a state of its d orbitals with lower symmetry lay up to 0.11 eV per atom below that, though still above fcc Co."]}, "notes": ["The hcp Co that was compared keeps the crystal's symmetry. In our tests in HSE06, a state of its d orbitals with lower symmetry lay up to 0.11 eV per atom below that, though still above fcc Co."], "values": {"volume_Å3_per_atom": 10.15, "density_g_per_cm3": 5.07, "band_gap_eV": 4.94, "least_direct_gap_eV": 4.96, "magnetic_order": "antiferromagnetic", "net_spin_moment_μB_per_formula_unit": 0.0, "largest_atomic_spin_moment_μB": 2.64}, "structure": {"cell": {"a": 5.042, "c": 13.828}, "sites": [["Co", "6c", 0, 0, 0.1434], ["Ti", "6c", 0, 0, 0.3546], ["O", "18f", 0.0174, 0.3727, 0.9211]], "relaxed_in": "r²SCAN0", "starting_structure": "a measured one from the Crystallography Open Database", "before_relaxation": {"space_group": "R-3", "cell": {"a": 5.065, "c": 13.92}, "sites": [["Co", "6c", 0, 0, 0.1451], ["Ti", "6c", 0, 0, 0.3535], ["O", "18f", 0.0203, 0.3777, 0.9217]]}}, "measured": ["Measured at an unlisted temperature: a = 5.065 Å and c = 13.920 Å (Newnham et al., Acta Crystallographica 17, 240, 1964; COD 2310633). The relaxed volume is 1.6% smaller. In the measured cell, the relaxed fractional coordinates put every atom within 0.03 Å of its measured place."], "notes_on_the_results": {"notes": ["Relaxed CoTiO₃: space group R-3, 10 atoms in the primitive cell, 10.15 Å³ per atom, 5.07 g/cm³", "Neighbours: Co has 6 O (3 at 2.04 and 3 at 2.18 Å) [CoO₆ octahedron, angles 76 to 102°]. Ti has 6 O (3 at 1.86 and 3 at 2.07 Å) [TiO₆ octahedron, uneven bonds, angles 80 to 103°]. O has 2 Ti at 1.86 and 2.07 Å and 2 Co at 2.04 and 2.18 Å. The shortest Co–Ti distance is 2.92 Å, Ti–Ti 2.97 Å and Co–Co 2.98 Å.", "Formation energy: −2.816 eV per atom, from hcp Co (space group P6_3/mmc, antiferromagnetic in the lowest state that our search found in r²SCAN0, unlike the real metal), ω-Ti (space group P6/mmm; r²SCAN0 puts this form 25 meV per atom lower than hcp Ti) and O₂ molecules.", "Magnetism: antiferromagnetic, with no net moment. Spins are parallel out to 2.98 Å, and opposed in all of the Co–Co pairs at 3.96 Å and in none at 5.04 Å. The moments within atomic spheres, whose radii are about 0.4 of each atom's shortest bond and so grow with it, are Co ±2.64, O ±0.05 μB. r²SCAN searched the magnetic orders from nine collinear starts, and its best with opposed spins was then relaxed in r²SCAN0, as were parallel spins. In r²SCAN0 it lies 2.3 meV per Co below them. In r²SCAN itself, the best order with opposed spins lies 5.2 meV per Co below parallel spins.", "r²SCAN had relaxed the crystal to 10.19 Å³ per atom.", "Band gap (r²SCAN0): 4.94 eV, indirect. The least direct gap is 4.96 eV. That is in the zone of the magnetic cell, which is twice as large as the crystal's primitive cell and folds its bands. On this structure r²SCAN's gap is 1.37 eV, and its least direct gap is 1.43 eV."]}, "run_times": {"this_calculation": ["r²SCAN single point, 12 runs: from 2 s (10 atoms, 4×4×4 k-mesh, light settings) to 60 s (20 atoms, 32 k-points, spin-polarised, light settings) on 4 vCPUs, summing to 4.1 min.", "r²SCAN single point, 5 runs (spin-polarised): from 11 s (10 atoms, 8×8×8 k-mesh) to 51 s (20 atoms, 242 k-points) on 16 vCPUs, summing to 1.9 min.", "r²SCAN relaxation (10 atoms, 98 k-points, spin-polarised, 8 steps): 18 s on 16 vCPUs (Intel Xeon).", "r²SCAN0 single point, 4 runs (spin-polarised): from 34 s (10 atoms, 4×4×4 k-mesh) to 3.3 min (20 atoms, 32 k-points) on 16 vCPUs, summing to 6.3 min.", "PBEsol+U single point, 4 runs (spin-polarised): from 2 s (10 atoms, 3×3×3 k-mesh) to 13 s (20 atoms, 16 k-points) on 4 vCPUs, summing to 25 s.", "PBEsol+U search for the lowest filling of the orbitals, 2 runs (spin-polarised, light settings): 30 s (10 atoms, 3×3×3 k-mesh) and 78 s (20 atoms, 16 k-points) on 4 vCPUs (Intel Xeon).", "r²SCAN0 relaxation, 2 runs (spin-polarised, 6 steps): 5.8 min (10 atoms, 4×4×4 k-mesh) and 6.7 min (20 atoms, 32 k-points) on 16 vCPUs (Intel Xeon).", "r²SCAN single point with band energies, 2 runs (20 atoms, 242 k-points, spin-polarised): 16 s (bands at 47 k-points) and 17 s (bands at 18 k-points) on 16 vCPUs (AMD EPYC).", "r²SCAN0 single point with band energies (20 atoms, 32 k-points, bands at 1 k-point, spin-polarised): 3.4 min on 16 vCPUs (Intel Xeon).", "Together these used 7.1 vCPU-hours."]}}